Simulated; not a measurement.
{"formula": "CaGd4ON4", "space_group": "I4/m", "property": "Mössbauer parameters", "of": {"nucleus": "155Gd"}, "method": {"name": "r²SCAN", "program": "dft", "known_error": "In our tests its isomer shifts missed 17 measured ones by 0.02 mm/s on average, of a range of 0.7."}, "notes": ["The parameters are for atoms at rest. Velocities are for the γ ray of 86.5 keV. The coupling is eQVzz, for the ground level's tabulated quadrupole moment Q of +1270 mb (Stone, IAEA, INDC(NDS)-0833, 2021).", "The isomer shift is against a source in SmPd₃, from the density at the nucleus by a straight line that is fitted to the measured shifts of 17 sites. Thirteen of those sites are in closely related silicides, and none is in an oxide. In our tests on three metals, Vzz was 0.4 to 1.6 times the measured one.", "Spin–orbit coupling is left out, which can move the gradients at and beside Gd. In our tests it moved some heavy elements' by next to nothing, and Bi's in Bi₂Se₃ by over half.", "The gradients are those of the magnetic state, whose order, uneven filling of the orbitals or slight distortion can give a site a gradient or an asymmetry that the structure's symmetry forbids.", "The remaining notes are on the crystal's structure and ground state.", "r²SCAN can choose the wrong magnetic order, or give one to a crystal that really has none."], "caution": "The crystal's structure or ground state is in some doubt; see the notes after the results.", "structure": {"cell": {"a": 7.84, "c": 4.945}, "sites": [["Ca", "2a", 0, 0, 0], ["Gd", "8h", 0.1969, 0.3969, 0], ["O", "2b", 0, 0, 0.5], ["N", "8h", 0.1033, 0.6927, 0]], "relaxed_in": "r²SCAN", "starting_structure": "a calculated one, made by putting other elements into a structure from the Materials Project or the Crystallography Open Database and relaxing it with the learned potential PET-OMat"}, "values": {"sites": {"Gd": {"isomer_shift_mm_per_s": 0.43, "quadrupole_coupling_mm_per_s": 5.17, "Vzz_1e21_V_per_m2": 11.7, "asymmetry": 0.36, "Vzz_axis": "at right angles to c (along its bonds to N and O)"}}}, "ground_state": {"method": "r²SCAN", "program": "dft", "energy_above_hull_meV_per_atom": 36, "magnetic_order": "ferromagnetic"}, "notes_on_the_results": {"notes": ["No hyperfine field is given, since in our tests at Eu and Gd its contact part was 3 to 8 times the whole measured field.", "The remaining notes are on the crystal's structure and ground state.", "The gap depends on the magnetic order: on the k-points of the final runs in r²SCAN, an order with opposed spins at +2.3 meV per Gd has a gap about 0.4 eV wider than the given order's.", "In r²SCAN, a gap as narrow as this crystal's is often half the real one, or less."]}, "run_times": {"this_property": ["r²SCAN single point with electric field gradients (10 atoms, 256 k-points, spin-polarised): 77 s on 4 vCPUs (Intel Xeon)."]}}